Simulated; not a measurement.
{"formula": "Ti6CoP2", "space_group": "P-62m", "property": "magnetic ordering temperature, exchange couplings and magnons", "method": {"name": "r²SCAN linear response, with a classical Monte Carlo", "program": "The DFT code and UppASD 6.0.2"}, "notes": ["The spins are turned slightly, with all the electrons free to relax, and the energy is mapped on E = −Σ J e·e over pairs of unit vectors, so a positive J favours parallel spins.", "The response is on a k-mesh of 384 points, with 192 empty bands and a smearing of 0.1 eV.", "The model leaves out anisotropy, which can hold a collinear order against a small gain.", "The Curie–Weiss temperature is much rougher than an ordering temperature, and can have the wrong sign where couplings compete.", "A coupling's neighbours are the number of such pairs that an atom of its first site has, on average.", "An element's sites are numbered as they come in the structure.", "The remaining notes are on the crystal's structure and ground state.", "r²SCAN puts the magnetic metals Cr, Fe and Co too low in energy beside many of their compounds, so one that has been made can seem unstable, most of all where that element is among its competing phases."], "caution": "Some of these results are doubtful; see the notes after them.", "structure": {"cell": {"a": 6.814, "c": 3.281}, "sites": [["Ti", "3f", 0.4144, 0, 0], ["Ti", "3g", 0.7466, 0, 0.5], ["Co", "1a", 0, 0, 0], ["P", "2d", "1/3", "2/3", 0.5]], "relaxed_in": "r²SCAN", "starting_structure": "a calculated one from the Open Quantum Materials Database"}, "values": {"neel_temperature_K": null, "mean_field_temperature_K": null, "curie_weiss_temperature_K": -91, "model_keeps_the_order": false, "magnon_bandwidth_meV": null, "mean_spins_with_what_they_induce_μB": {"Ti1": 0.38}, "chief_couplings": [{"pair": "Ti1–Ti1", "distance_Å": 3.28, "neighbours": 0.667, "spins": "opposed", "J_meV": -11.3}, {"pair": "Ti1–Ti1", "distance_Å": 3.28, "neighbours": 1.33, "spins": "opposed", "J_meV": -7.8}, {"pair": "Ti1–Ti1", "distance_Å": 3.55, "neighbours": 4, "spins": "67% opposed", "J_meV": -2.0}, {"pair": "Ti1–Ti1", "distance_Å": 4.89, "neighbours": 2, "spins": "parallel", "J_meV": 2.0}, {"pair": "Ti1–Ti1", "distance_Å": 6.81, "neighbours": 6, "spins": "67% opposed", "J_meV": {"from": -0.39, "to": 0.17}}, {"pair": "Ti1–Ti1", "distance_Å": 7.46, "neighbours": 5.33, "spins": "half opposed", "J_meV": -0.14}, {"pair": "Ti1–Ti1", "distance_Å": 7.46, "neighbours": 2.67, "spins": "opposed", "J_meV": -0.09}, {"pair": "Ti1–Ti1", "distance_Å": 7.56, "neighbours": 4, "spins": "33% opposed", "J_meV": -0.31}, {"pair": "Ti1–Ti1", "distance_Å": 7.56, "neighbours": 8, "spins": "33% opposed", "J_meV": 0.17}]}, "ground_state": {"method": "r²SCAN", "program": "dft", "energy_above_hull_meV_per_atom": 51, "magnetic_order": "antiferromagnetic"}, "notes_on_the_results": {"notes": ["With all its spins parallel, the crystal lies 4.7 meV per spin above this order in r²SCAN, which is far less than in the model. So its spins don't follow the model, and none of these values can be relied on.", "In this calculation it is a metal. The moment on Co (0.15 μB) counts as induced, and not as a spin.", "All of one atom's couplings add up to: Ti1 +25.1 meV. In such a sum each counts as positive where it favours this order. The model fades them out between 7 and 14 Å, and each sum is of the faded ones, though the chief couplings are given whole. Pairs that the crystal's symmetry relates have different couplings in this order, which no Heisenberg model on a rigid lattice would give. The couplings are therefore averaged, and then add up to: Ti1 +24.4 meV. In the model, parallel spins lie 24 meV per spin above this order, with the structure held.", "Cooled in UppASD, the model ends in a spiral or canted state, 0.88 meV per spin below this order. That gain is 6.7% of the cooled state's energy. In that state the Ti1–Ti1 pairs at 3.55 Å that are parallel in this order have a mean cosine of −0.50, and the Ti1–Ti1 pairs at 3.55 Å that are opposed in this order have a mean cosine of −0.50. That is for the averaged couplings. With those that were calculated, a small turn lowers this order's energy.", "In a classical Monte Carlo (UppASD) the cooled state orders at 55 K, against 101 K in mean field. Since that state isn't the collinear order that was calculated, neither of its temperatures is given as a value. Couplings from small turns may not hold so far from the calculated order, so they suggest only that turning some spins would lower it. Moments this small change their size as they turn, which the model leaves out, so the temperatures may be wrong by a factor of two or more.", "The remaining notes are on the crystal's structure and ground state.", "DFT often gives a metal weak moments that the real one lacks, so this one's may not be real."]}, "run_times": {"this_property": ["r²SCAN single point (18 atoms, 72 k-points, spin-polarised, light settings): 31 s on 4 vCPUs (AMD EPYC).", "r²SCAN single point with exchange couplings (18 atoms, 384 k-points, spin-polarised): 91 min on 16 vCPUs (AMD EPYC).", "UppASD, classical Heisenberg Monte Carlo temperature scan with the model's ground state (6 spins and 774 couplings per cell, supercells of some thousands of spins): 73 s on 16 vCPUs (AMD EPYC).", "Together these used 25 vCPU-hours."]}}